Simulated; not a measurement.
{"material": "amorphous SiO₂/largely crystalline HfO₂ with an oxide layer of 75% Ho and 25% Ba", "family": "dipole layers between amorphous silica and largely crystalline hafnia", "design": {"dopant": "Ba", "codopant": "Ho", "share": 75}, "added_cations_1e14_per_cm2": {"Ba": 1.81, "Ho": 5.44}, "method": "Learned potentials made this structure. NEP89 quenched the two films, and PET-MAD relaxed them, and then, with every mass set to 25 u, melted the middle of the stack at 5000 K, held it at 3200 K for 4.5 ps, cooled it to 1400 K in 9 ps and then to 100 K, and relaxed it. r²SCAN in our DFT code at 500 eV (PAW, Γ point, dipole correction) then relaxed it for up to 12 steps, towards 0.12 eV/Å. Atoms tagged 0 stayed where the potentials put them, and those tagged 2 moved as one body. The undoped stacks' and crystalline oxides' values were calculated beforehand in our DFT code, with the same PAW files. A threshold shift is the vacuum step of a blank, which is the same stack with a layer of HfO₂, less this stack's. The learned potential is poor for open 4f shells, so it melted Y in place of Ho, and only the DFT relaxation tells the two apart. There Ho is trivalent, with its 4f electrons held in the core, so their levels are left out of the gap.", "check_against_measurements": "This method missed its check: for six elements, differences between mean shifts were 0.32 V off, where 0.25 was allowed and predicting no change gives 0.44. That supports a large change's direction, and not its size. The other quantities are unchecked. No measured shift was compared for Ba. No measured shift was compared for Ho.", "limits": "There is no silicon channel, gate metal or fixed charge, and the layer was put at the interface by hand. The potentials have no explicit long-range electrostatics. PET-MAD's energies favour large dipoles more than r²SCAN's do, so it probably exaggerates differences between layers. The slab's free faces can set its gap. The melt's height is fixed by an assumed volume for each oxide, which the added thickness mostly repeats.", "note": "This is one small glass. Its step scatters from glass to glass by 0.6 to 1.2 V, depending on the layer, so only the mean of many is a prediction. A state's shares are as our DFT code divides it among the atoms, and another division would give other shares.", "caution": "Some of these results are doubtful; see the notes after them.", "zero_of_the_shifts": "The blank only adds HfO₂ to HfO₂, which should shift nothing, yet its vacuum step lies 0.26 ± 0.05 V from that of the stack with no layer, for an unknown cause. So the zero of these shifts is unsure by about that much, and those from the blank were mostly more negative than the measured ones.", "threshold_shift_of_all_cells_V": {"mean": -0.553, "standard_error": 0.078, "cells": 128, "mean_from_the_stack_with_no_layer": -0.289}, "r2SCAN": {"vacuum_step_hafnia_less_silica_eV": -0.85, "slab_gap_eV": 3.615, "highest_filled_state_shares": {"Si": 0.05, "O": 0.94, "Hf": 0.0, "Ba": 0.01, "Ho": 0.0}, "lowest_empty_state_shares": {"Si": 0.0, "O": 0.46, "Hf": 0.48, "Ba": 0.0, "Ho": 0.06}, "threshold_shift_V": -0.676, "largest_force_left_eV_per_angstrom": 0.103, "dopants": {"Ba": {"effective_coordination_number": 4.63, "oxygen_bond_angstrom": 2.735, "share_of_its_oxygens_on_Si": 0.82, "share_of_its_oxygens_on_Hf": 0.27}, "Ho": {"effective_coordination_number": 5.55, "oxygen_bond_angstrom": 2.263, "share_of_its_oxygens_on_Si": 0.45, "share_of_its_oxygens_on_Hf": 0.65}}, "Si_O_Si_bridges": 39, "oxygens_on_one_Si": 18, "O_O_bonds": 0}, "structure_from_the_learned_potentials": {"cell_angstrom": [10.5, 10.5, 30.0], "elements": "Si Si O O Si O Si O Si Si O O O O O O Si O O Si O O Si O O O O O Si O O O O Si O O Si Si O O Si O Si Si O O Si Si O O O O O O Si O O O O O O O Si O O Si O Si Si O O Si O O O Hf Hf O Hf Hf O Hf Hf O O O O O O Hf O O O O O O O O O Hf Hf O O O Hf Hf O O O Hf O O O O Hf O Hf O O Hf Hf O Hf Hf Hf Hf O O O O O Hf O Hf O O O O O Hf O O O Hf O O O Ba O O O Ho O O Ho Ho O Ho O Ho O Ho Ba", "tags": "1010111100011110001000011011000000011001111000111010100111000110000100011122122211121221221112212221211211121222212111221211212111222211212111221111111111111111111", "positions_angstrom": [[2.375, 3.09, 15.726], [3.743, 7.962, 6.47], [6.055, 8.548, 15.087], [6.683, 7.696, 8.365], [7.44, 7.942, 14.347], [1.12, 7.609, 9.868], [7.839, 9.261, 11.46], [2.726, 5.62, 9.503], [7.82, 4.75, 7.523], [2.595, 2.684, 7.799], [5.491, 1.182, 6.636], [0.21, 1.74, 11.218], [6.446, 4.356, 12.427], [3.965, 9.759, 13.295], [6.638, 9.734, 10.425], [7.615, 5.301, 9.041], [2.109, 6.927, 8.779], [10.08, 1.79, 8.635], [6.147, 6.577, 10.827], [6.416, 6.373, 9.249], [4.412, 10.348, 8.598], [3.906, 3.559, 8.118], [4.159, 0.345, 7.062], [7.301, 8.579, 12.84], [7.001, 5.746, 16.914], [9.396, 4.462, 7.359], [5.68, 1.543, 12.985], [4.435, 0.511, 10.959], [6.806, 7.455, 6.753], [1.114, 6.364, 7.647], [6.284, 1.548, 9.133], [2.072, 2.208, 9.235], [2.573, 7.153, 5.618], [4.028, 4.717, 9.239], [5.128, 5.672, 8.586], [8.703, 0.126, 11.802], [10.214, 8.436, 9.853], [6.64, 1.864, 7.567], [7.368, 5.939, 6.497], [3.125, 1.669, 12.977], [10.382, 0.235, 11.704], [2.495, 3.938, 17.134], [5.488, 9.735, 16.149], [9.496, 8.738, 6.825], [3.752, 9.564, 6.17], [1.523, 3.654, 7.126], [4.371, 0.689, 12.571], [0.531, 2.526, 9.788], [4.6, 4.356, 10.728], [0.493, 5.216, 5.43], [8.82, 8.22, 15.093], [6.892, 3.44, 7.29], [10.407, 3.935, 10.072], [9.544, 8.254, 8.386], [1.056, 6.641, 6.055], [8.891, 8.172, 10.809], [1.026, 9.701, 16.213], [0.253, 9.864, 10.38], [3.296, 7.754, 8.034], [2.926, 1.389, 6.909], [8.011, 1.134, 7.17], [0.508, 10.408, 13.127], [5.45, 5.407, 11.749], [10.473, 7.84, 5.872], [5.292, 7.533, 6.137], [9.605, 1.288, 7.142], [10.063, 10.273, 6.76], [5.471, 0.228, 9.791], [0.107, 3.94, 6.422], [7.954, 8.522, 6.283], [10.096, 2.412, 6.033], [7.176, 5.076, 15.385], [3.423, 2.54, 20.285], [0.807, 9.477, 20.982], [1.948, 4.132, 22.753], [8.668, 0.631, 24.135], [9.04, 5.098, 17.543], [4.666, 7.637, 22.56], [3.421, 0.634, 24.145], [6.082, 2.383, 23.034], [6.01, 9.318, 17.59], [2.296, 9.794, 17.906], [5.162, 5.901, 17.863], [9.919, 4.136, 22.549], [0.834, 0.564, 18.734], [9.918, 0.634, 22.553], [4.717, 2.387, 24.511], [5.817, 9.418, 20.795], [4.667, 0.637, 22.557], [0.835, 5.884, 23.035], [1.067, 8.214, 18.324], [3.778, 2.324, 15.456], [5.69, 5.865, 21.049], [9.916, 7.635, 22.55], [1.947, 7.635, 22.755], [6.173, 0.636, 15.763], [9.965, 2.386, 24.509], [7.525, 9.384, 24.559], [7.524, 5.879, 24.564], [7.22, 2.839, 19.379], [6.082, 9.384, 23.037], [3.825, 9.596, 16.128], [8.244, 4.674, 19.523], [2.274, 2.384, 24.57], [10.12, 0.503, 20.408], [9.942, 4.028, 20.452], [5.877, 2.635, 20.938], [2.276, 9.384, 24.569], [5.408, 4.011, 18.627], [3.42, 7.634, 24.146], [7.197, 0.633, 22.743], [4.667, 4.141, 22.559], [1.947, 0.634, 22.756], [5.977, 3.985, 15.28], [0.834, 2.383, 23.038], [3.553, 9.249, 19.559], [7.574, 8.785, 18.673], [8.931, 7.204, 18.334], [9.966, 9.38, 24.509], [8.671, 7.63, 24.136], [10.148, 8.296, 16.701], [7.524, 2.381, 24.558], [4.574, 0.677, 20.045], [4.733, 7.709, 20.432], [0.833, 9.383, 23.038], [2.019, 5.872, 15.961], [7.197, 4.134, 22.744], [2.048, 7.34, 14.732], [2.278, 4.344, 14.667], [8.783, 2.107, 20.287], [7.194, 7.631, 22.751], [3.42, 4.133, 24.146], [9.966, 5.881, 24.506], [8.67, 4.131, 24.134], [3.777, 5.971, 19.433], [3.975, 6.407, 16.357], [4.717, 5.884, 24.521], [0.497, 5.715, 20.847], [2.274, 5.884, 24.566], [4.501, 4.242, 20.509], [1.213, 1.986, 15.713], [6.07, 7.293, 18.973], [4.719, 9.386, 24.515], [6.08, 5.881, 23.042], [0.124, 6.179, 16.646], [0.71, 2.418, 20.83], [10.496, 3.956, 18.478], [9.017, 1.306, 15.862], [6.042, 1.195, 18.851], [8.681, 4.503, 15.585], [8.827, 9.656, 17.372], [4.63, 3.351, 13.562], [4.445, 5.971, 12.872], [8.789, 9.486, 20.106], [1.837, 2.525, 18.776], [10.398, 7.704, 20.158], [3.466, 1.018, 18.227], [5.445, 2.288, 16.893], [7.692, 2.865, 17.455], [4.064, 7.708, 14.181], [7.076, 6.343, 14.338], [2.152, 0.238, 14.472], [8.169, 3.086, 11.015]]}, "structure_after_r2SCAN": {"cell_angstrom": [10.5, 10.5, 30.0], "elements": "Si Si O O Si O Si O Si Si O O O O O O Si O O Si O O Si O O O O O Si O O O O Si O O Si Si O O Si O Si Si O O Si Si O O O O O O Si O O O O O O O Si O O Si O Si Si O O Si O O O Hf Hf O Hf Hf O Hf Hf O O O O O O Hf O O O O O O O O O Hf Hf O O O Hf Hf O O O Hf O O O O Hf O Hf O O Hf Hf O Hf Hf Hf Hf O O O O O Hf O Hf O O O O O Hf O O O Hf O O O Ba O O O Ho O O Ho Ho O Ho O Ho O Ho Ba", "tags": "1010111100011110001000011011000000011001111000111010100111000110000100011122122211121221221112212221211211121222212111221211212111222211212111221111111111111111111", "positions_angstrom": [[2.408, 3.269, 15.56], [3.743, 7.962, 6.47], [6.114, 8.782, 15.095], [6.683, 7.696, 8.365], [7.453, 8.12, 14.322], [1.125, 7.611, 9.872], [7.862, 9.313, 11.42], [2.725, 5.617, 9.496], [7.82, 4.75, 7.523], [2.595, 2.684, 7.799], [5.491, 1.182, 6.636], [0.227, 1.778, 11.198], [6.492, 4.461, 12.418], [4.066, 9.893, 13.299], [6.667, 9.741, 10.373], [7.615, 5.301, 9.041], [2.109, 6.927, 8.779], [10.08, 1.79, 8.635], [6.162, 6.643, 10.809], [6.416, 6.373, 9.249], [4.412, 10.348, 8.598], [3.906, 3.559, 8.118], [4.159, 0.345, 7.062], [7.278, 8.71, 12.807], [7.069, 6.0, 16.826], [9.396, 4.462, 7.359], [5.747, 1.698, 12.882], [4.471, 0.531, 10.944], [6.806, 7.455, 6.753], [1.114, 6.364, 7.647], [6.284, 1.548, 9.133], [2.072, 2.208, 9.235], [2.573, 7.153, 5.618], [4.028, 4.717, 9.239], [5.128, 5.672, 8.586], [8.739, 0.169, 11.744], [10.228, 8.447, 9.844], [6.64, 1.864, 7.567], [7.368, 5.939, 6.497], [3.199, 1.781, 12.927], [10.413, 0.261, 11.643], [2.46, 4.145, 16.956], [5.528, 10.017, 16.091], [9.496, 8.738, 6.825], [3.752, 9.564, 6.17], [1.523, 3.654, 7.126], [4.448, 0.805, 12.537], [0.534, 2.553, 9.769], [4.628, 4.394, 10.73], [0.493, 5.216, 5.43], [8.86, 8.333, 15.024], [6.892, 3.44, 7.29], [10.411, 3.965, 10.028], [9.544, 8.254, 8.386], [1.056, 6.641, 6.055], [8.921, 8.201, 10.824], [1.097, 9.94, 16.11], [0.268, 9.896, 10.308], [3.296, 7.754, 8.034], [2.926, 1.389, 6.909], [8.011, 1.134, 7.17], [0.582, 10.417, 13.037], [5.476, 5.48, 11.733], [10.473, 7.84, 5.872], [5.292, 7.533, 6.137], [9.605, 1.288, 7.142], [10.063, 10.273, 6.76], [5.487, 0.229, 9.774], [0.107, 3.94, 6.422], [7.954, 8.522, 6.283], [10.096, 2.412, 6.033], [7.194, 5.283, 15.32], [3.496, 2.884, 20.19], [0.866, 9.846, 20.858], [2.021, 4.513, 22.63], [8.74, 1.012, 24.012], [9.143, 5.41, 17.419], [4.739, 8.018, 22.436], [3.494, 1.014, 24.021], [6.155, 2.764, 22.911], [6.069, 9.707, 17.553], [2.355, 10.114, 17.813], [5.23, 6.205, 17.754], [9.991, 4.516, 22.426], [0.874, 0.932, 18.599], [9.99, 1.015, 22.43], [4.79, 2.768, 24.388], [5.877, 9.766, 20.68], [4.74, 1.018, 22.434], [0.907, 6.264, 22.912], [1.116, 8.547, 18.248], [3.835, 2.525, 15.384], [5.763, 6.225, 20.922], [9.988, 8.015, 22.426], [2.02, 8.016, 22.631], [6.18, 0.916, 15.655], [10.038, 2.767, 24.386], [7.598, 9.765, 24.435], [7.597, 6.26, 24.44], [7.293, 3.192, 19.257], [6.154, 9.764, 22.914], [3.871, 9.85, 16.102], [8.322, 5.018, 19.384], [2.347, 2.764, 24.447], [10.179, 0.862, 20.29], [10.012, 4.39, 20.331], [5.97, 3.039, 20.826], [2.348, 9.765, 24.446], [5.467, 4.33, 18.498], [3.492, 8.014, 24.023], [7.269, 1.014, 22.62], [4.74, 4.522, 22.436], [2.019, 1.014, 22.633], [6.005, 4.185, 15.228], [0.907, 2.764, 22.915], [3.61, 9.573, 19.447], [7.659, 9.089, 18.539], [9.029, 7.492, 18.214], [10.039, 9.76, 24.386], [8.743, 8.011, 24.012], [10.234, 8.547, 16.604], [7.596, 2.762, 24.435], [4.633, 0.998, 19.945], [4.817, 8.052, 20.307], [0.906, 9.764, 22.914], [2.101, 6.067, 15.752], [7.27, 4.514, 22.621], [2.184, 7.564, 14.566], [2.38, 4.516, 14.481], [8.85, 2.461, 20.17], [7.266, 8.012, 22.628], [3.492, 4.514, 24.022], [10.038, 6.262, 24.383], [8.743, 4.512, 24.011], [3.853, 6.308, 19.305], [4.047, 6.609, 16.206], [4.789, 6.265, 24.398], [0.552, 6.087, 20.723], [2.346, 6.265, 24.442], [4.578, 4.584, 20.4], [1.259, 2.16, 15.461], [6.147, 7.616, 18.831], [4.791, 9.767, 24.392], [6.152, 6.262, 22.919], [0.246, 6.448, 16.51], [0.781, 2.781, 20.71], [10.574, 4.27, 18.365], [9.107, 1.603, 15.805], [6.096, 1.542, 18.784], [8.73, 4.778, 15.459], [8.889, 9.914, 17.202], [4.662, 3.474, 13.509], [4.461, 6.061, 12.828], [8.868, 9.83, 19.951], [1.91, 2.849, 18.7], [10.46, 8.068, 20.056], [3.516, 1.343, 18.139], [5.486, 2.548, 16.825], [7.745, 3.125, 17.339], [4.22, 7.823, 14.103], [6.987, 6.547, 14.278], [2.201, 0.332, 14.368], [8.195, 3.13, 11.052]]}, "notes_on_the_results": {"known_limit": "Where our DFT code holds a lanthanide's 4f shell in the core, it uses pslibrary's PAW files with an added f projector. That projector was set by agreement with VASP, so a repeat in VASP isn't wholly independent. "}, "run_times": ["melt and quench of 2 cells with the learned potential PET-MAD, 64 runs (163 atoms): 2,783 to 5,676 s each on 4 vCPUs (AMD EPYC, Intel Xeon).", "r²SCAN relaxation in our DFT code, 128 runs (163 atoms): 131 to 1,271 s each on 16 vCPUs (AMD EPYC, Intel Xeon).", "HSE06 single point in our DFT code, 4 runs (163 atoms): 660 to 1,453 s each on 16 vCPUs (Intel Xeon)."]}